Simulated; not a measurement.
{"formula": "MgS", "space_group": "R3m", "property": "point defect", "of": {"defect": "interstitial S"}, "method": {"name": "DD-RSH-CAM supercell at one k-point, with the atoms held where r²SCAN left them after a search in PBEsol, and corrected for its size", "program": "VASP 6.6.1, with our DFT code for the band gap and the permittivities, and pydefect 0.10.1 for the correction"}, "notes": ["Charges from +4 to −2 were calculated, in a supercell of 48 atoms whose images lie 10.6 Å apart. There, at one mean-value k-point, away from Γ, VASP relaxed 29 defect structures with PBEsol, and then, with r²SCAN, the best at each charge that the defect held. A relaxation stops, often at its first step in the second functional, once it is predicted to gain under 4 meV more in the first or 8 meV in the second, and that gain is counted. One that runs out of steps may have up to 50 meV left. The size correction (after Kumagai and Oba) uses a static permittivity of 6.2 to 6.5 by axis.", "Only its likeliest places were calculated, so a lower one may have been missed. Only the nearest neighbours are listed, so longer bonds may be left out.", "The remaining notes are on the crystal's structure and ground state.", "The gap in r²SCAN is typically 20 to 30% too narrow, by our tests."], "caution": "Some of these results are doubtful; see the notes after them.", "values": {"host_band_gap_eV": 5.6, "stable_charges": [4, 2, 0, -2], "further_charges_may_be_stable": true, "transition_levels": [{"charges": "+4/+2", "above_valence_band_eV": 0.2, "below_conduction_band_eV": 5.4}, {"charges": "+2/0", "above_valence_band_eV": 1.43, "below_conduction_band_eV": 4.17}, {"charges": "0/-2", "above_valence_band_eV": 4.03, "below_conduction_band_eV": 1.57}]}, "structure": {"cell": {"a": 4.019, "c": 29.198}, "sites": [["Mg", "3a", 0, 0, 0], ["Mg", "3a", 0, 0, 0.2217], ["Mg", "3a", 0, 0, 0.4442], ["S", "3a", 0, 0, 0.084], ["S", "3a", 0, 0, 0.306], ["S", "3a", 0, 0, 0.5282]], "relaxed_in": "r²SCAN", "starting_structure": "a calculated one from the Alexandria database"}, "ground_state": {"method": "r²SCAN", "program": "our DFT code", "energy_above_hull_meV_per_atom": 26, "magnetic_order": "none"}, "notes_on_the_results": {"notes": ["VASP then ran DD-RSH-CAM on seven of the defect's structures and on the perfect cell, with the atoms held. Those are the states that were stable in r²SCAN or might become so, and the hybrid hasn't tested any other charge. The valence-band top is the perfect cell's highest level, moved by r²SCAN's step from its k-point to the true top, and the gap of 5.6 eV is DD-RSH-CAM's by our DFT code. DD-RSH-CAM's share of exact exchange falls from 100% at short range to 27% at long range, which is the inverse of the crystal's electronic permittivity, and is half way between at 0.4 Å.", "As the Fermi level rises through the gap, the defect's charge goes from +4 to +2, then 0, then −2. (+4/+2) lies 0.20 eV above the valence-band top and 5.40 eV below the conduction-band bottom. It takes more than one electron at once (negative U), and there the charge +3 lies 0.24 eV higher. (+2/0) lies 1.43 eV above the valence-band top and 4.17 eV below the conduction-band bottom. It takes more than one electron at once, but there the charge +1 lies 0.01 eV higher, so near that a negative U isn't shown. (0/−2) lies 4.03 eV above the valence-band top and 1.57 eV below the conduction-band bottom. It takes more than one electron at once (negative U), and there the charge −1 lies 0.55 eV higher.", "Counting from the valence-band top, the study from r²SCAN's energies, in HSE06's gap of 4.5 eV, has (+2/+1) at 0.47 eV; (+1/0) at 0.87 eV; (0/−2) at 3.24 eV. That puts (+2/+1) 4.06 eV, (+1/0) 3.66 eV and (0/−2) 1.29 eV below HSE06's conduction-band bottom.", "At a charge of −2, it has 6 Mg at 2.52 to 2.57 Å and 3 S at 3.00 to 3.02 Å. At a charge of 0, it has 1 S at 2.11 Å and 3 Mg at 2.39 to 2.58 Å, and one S atom has moved 1.2 Å away from it. At a charge of +2, it has 2 S at 2.08 to 2.11 Å and 1 Mg at 2.51 Å, and one Mg atom has moved 1.0 Å away from it. At a charge of +4, it has 3 S at 2.10 Å.", "At a charge of +4, DD-RSH-CAM leaves a force of 1.0 eV/Å, net of any in the perfect cell, on an atom, so that state might gain up to some tenths of an eV by relaxing.", "At a charge of +4 at least one starting structure didn't settle, or rearranged the whole cell, and is left out. That near the valence-band top, and at so high a charge, (+4/+2) may not lie in the gap at all, given the error of the correction for the cell's size. The search stops at a charge of +4, though the defect has more electrons to lose. So a level may be missing where the Fermi level is low.", "In the study in r²SCAN, the last hole at a charge of +4 is bound hardly more deeply, if at all, than one that traps itself in the perfect crystal, which gains 0.32 eV with its self-interaction avoided. So it may belong or pass to the host, and that charge may not be stable.", "The remaining notes are on the crystal's structure and ground state.", "The crystal lies 26 meV per atom above another structure of this formula, a measured one (COD 9008672) in space group Fm-3m."], "on_the_method": {"known_error": "This sort of defect wasn't checked systematically, but donors' levels deeper than 0.1 eV were 0.4 eV from measured ones on average, and anion vacancies' 0.2 eV."}}, "run_times": {"this_property": ["Our DFT code, r²SCAN DFPT permittivity and Born charges with their ground state (6 atoms, 100 k-points, further k-points of its own for the field's response): 22 s on 4 vCPUs (AMD EPYC).", "Our DFT code, RPA@r²SCAN dielectric matrix at one q-point with its ground state (6 atoms, 4 k-points, 1,222 empty bands, 150 eV screening cutoff): 11 s on 16 vCPUs (AMD EPYC).", "Our DFT code, DD-RSH-CAM single point (6 atoms, 49 k-points): 18 s on 16 vCPUs (AMD EPYC).", "Our DFT code, DD-RSH-CAM's screened stand-in single point with band energies (6 atoms, 49 k-points, bands at 1 k-point): 23 s on 16 vCPUs (AMD EPYC).", "Our DFT code, r²SCAN single point (6 atoms, 100 k-points): 4 s on 4 vCPUs (AMD EPYC).", "Our DFT code, HSE06 single point with band energies (6 atoms, 49 k-points, bands at 1 k-point): 17 s on 16 vCPUs (AMD EPYC).", "Our DFT code, r²SCAN single point with band energies (6 atoms, 147 k-points, bands at 4 k-points): 5 s on 4 vCPUs (AMD EPYC).", "Our DFT code, r²SCAN DFPT Γ-point phonons, permittivity and Born charges with their ground state (6 atoms, 100 k-points, further k-points of its own for the field's response): 11 s on 16 vCPUs (AMD EPYC).", "pydefect, finite-size charge corrections, 35 runs: 2 to 3 s each on 4 vCPUs, summing to 77 s.", "Its runs, timed or not, include those on the perfect crystal, and the semilocal search for the defect's structures."]}}